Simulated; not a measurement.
{"formula": "KFeC6O6N3·4H2O", "space_group": "P2/c", "property": "a calculation that gave no result", "of": {"calculation": "the peeling of one layer"}, "method": {"name": "the peeling of one layer, for the crystal as relaxed in r²SCAN+U+rVV10 (U = 2.5 eV on Fe)", "program": "The DFT code for the ground state"}, "notes": ["The remaining notes are on the crystal's structure and ground state.", "In our tests on oxides, the gap in r²SCAN with a U missed measured ones by 0.5 eV on average, and was about as often too wide as too narrow.", "r²SCAN+U+rVV10 can choose the wrong magnetic order, or give one to a crystal that really has none."], "caution": "Some of these results are doubtful; see the notes after them.", "structure": {"cell": {"a": 6.964, "b": 8.782, "c": 10.101, "beta": 106.57}, "sites": [["K", "2e", 0, 0.06, 0.25], ["Fe", "2f", 0.5, 0.929, 0.25], ["C", "2f", 0.5, 0.2176, 0.25], ["C", "2f", 0.5, 0.3892, 0.25], ["C", "4g", 0.2844, 0.2952, 0.8973], ["C", "4g", 0.3972, 0.39, 0.8189], ["O", "4g", 0.1123, 0.288, 0.4363], ["O", "4g", 0.1982, 0.3631, 0.971], ["O", "4g", 0.2459, 0.0461, 0.5782], ["O", "4g", 0.2941, 0.1526, 0.8776], ["O", "4g", 0.4007, 0.149, 0.3178], ["N", "2f", 0.5, 0.6905, 0.25], ["N", "4g", 0.3911, 0.4598, 0.3212], ["H", "4g", 0.007, 0.3359, 0.468], ["H", "4g", 0.1963, 0.3646, 0.4107], ["H", "4g", 0.2053, 0.1426, 0.525], ["H", "4g", 0.2686, 0.03, 0.013]], "relaxed_in": "r²SCAN+U+rVV10 (U = 2.5 eV on Fe)", "starting_structure": "a measured one from the Crystallography Open Database"}, "ground_state": {"method": "r²SCAN+U+rVV10", "program": "dft", "energy_above_hull_meV_per_atom": 115, "magnetic_order": "antiferromagnetic"}, "notes_on_the_results": {"notes": ["Those differ slightly, which adds to the error of any difference between the runs, and can by itself fail a check.", "One of the crystal's layers was to be taken out into vacuum, but its electrons with a U went into other orbitals than they fill in the crystal."]}, "run_times": {"this_calculation": ["r²SCAN+U+rVV10 single point, 2 runs (spin-polarised): 42 s (58 atoms, 4 k-points, cell with vacuum) and 44 s (116 atoms, 12 k-points) on 16 vCPUs (AMD EPYC).", "r²SCAN+U+rVV10 relaxation in a fixed cell, 9 runs (58 atoms, 4 k-points, spin-polarised, cell with vacuum): from 62 s (7 steps) to 2.4 min (14 steps) on 16 vCPUs (AMD EPYC), summing to 14 min.", "r²SCAN+U+rVV10 relaxation in a fixed cell, 10 runs (58 atoms, 4 k-points, spin-polarised, cell with vacuum): from 14 min (8 steps) to 35 min (17 steps) on 32 vCPUs (AMD EPYC), summing to 4.0 h.", "Together these used 130 vCPU-hours."]}}